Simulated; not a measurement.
{"fragment": "NO", "formula": "NO", "covered_by": "Me-amd*, 5 in the cell, or 3.1 a nm²", "abbreviations": {"Me-amd": "N,N'-dimethylacetamidinate, C4H9N2"}, "face": "Ru(0001)", "about": "Part of a network of reactions for the thermal atomic layer deposition of Ru on itself. The slab was cut from the crystal at rev-vdW-DF2's lattice (a = 2.711, c = 4.276 Å), and is 6.4 Å thick, with its lowest 50% of atoms held. In rev-vdW-DF2's tests of this slab with Cl, CO and an adatom, a finer k-mesh than the energies' moved an energy of adsorption by up to 0.01 eV (0.5%), a wider cell (where the site was the same) by 0.01 eV (0.6%), and more held layers by 0.07 eV (3.3%), where the percentages are of those energies' mean size.", "method": "Plane-wave PAW DFT in our DFT code. rev-vdW-DF2 made the structures and vibrations, from starts that learned potentials proposed, and r²SCAN+rVV10, optB88-vdW and RPBE are single points on those structures. optB88-vdW is close kin to rev-vdW-DF2, so their agreement shows little. RPBE has no dispersion, so it binds large fragments too weakly, to the slab and to each other. A star marks what is adsorbed. Energies are electronic, with no zero-point energy unless they say so. PET-MAD ran with D3 dispersion. The slab is Ru100, with its lowest 50 atoms held, in a cell of 1.59 nm² by 25 Å, with a dipole correction. Its k-mesh is 2×2 shifted for structures and 3×3 shifted for energies, which are extrapolated from a Gaussian smearing of 0.2 eV. Each energy had a search for lower electronic states. rev-vdW-DF2's also tested for a magnet, and the other methods have spin only where it found one. In a bond or a structure the slab's atoms are marked (s) and the layer's (l), and z is from the slab's highest atom under the layer alone. Atoms count as bonded within 1.22 times the sum of their covalent radii plus 0.1 Å, and hollows of different stacking aren't told apart. Wavenumbers are with the slab held still, so by the reduced mass the stretch of a bond to one of its atoms is too low, by up to about half where that atom is much the lighter. The layer is held still too, so the stretch of a heavy atom's bond to one of its light atoms can be several times too low. The layer's copies are spectators, and whatever the equation names is added to them. Every structure has that same count, which stay whole on the slab but are arranged anew, and its energy is taken against the layer alone, as its own search arranged it, which needn't be the lowest way. What is added can squeeze the spectators into the rest of a small cell, which can cost more than on a wide face at this coverage. Only a metal atom that is added, bare or in a complex, may bond to spectators, and not if one of its ligands is their like. Any other bond to one counts as another species, and so as another step. Whether such a layer would form, or last at a process's temperature, isn't tested here.", "the_layer_alone_in_rev-vdW-DF2": {"copies_by_their_bonds": {"N to 1 Ru (×2)": 3, "N to 1 Ru; N to 2 Ru": 2}}, "known_errors": ["Against 9 binding energies of H, O and small molecules on Ru, Rh and Ir, derived from measurements, the mean absolute error was 0.33 eV (29% of the mean size) in rev-vdW-DF2, 0.49 (43%) in r²SCAN+rVV10, 0.33 (29%) in optB88-vdW and 0.29 (25%) in RPBE. In rev-vdW-DF2, all of them were too strong. RPBE's error is mostly that of NH₃ and two alkanes, which it binds too weakly or not at all. In rev-vdW-DF2, 7 differences between them of over 0.2 eV (0.61 on average) were 25% off, and 100% had the right sign. So rev-vdW-DF2 missed our pass mark (0.2 eV and 25%, with differences under 50% off and 85% right in sign). Trends between faces are barely tested. No measured case had a halogen, a precursor or a large ligand, or was on Mo or a compound.", "That check is of clean faces. Among spectators only two values were checked, water's binding among O on Ru and CO's barrier to burning among O on Rh (with 0.44 of a layer, against the measured 0.5), and the mean absolute error was 0.18 eV (20% of the mean size) in rev-vdW-DF2, 0.33 (37%) in r²SCAN+rVV10, 0.18 (21%) in optB88-vdW and 0.27 (30%) in RPBE. These are too few for a pass.", "A lower arrangement may exist. A fragment that is no step's reactant has seldom had such a start.", "Of 161 random states and tops on covered faces, a search twice as long from another seed found one lower by over 0.1 eV for 29 (18%), by 1.12 eV at most, and only a higher one for 25. It found one for 1 of the 2 that had none.", "In 14 random cases with no spin in the narrower cells, VASP's r²SCAN+rVV10 gave the saddles' heights over their two ends within 0.008 eV of this program's on average (1.0% of their mean size), and 0.04 eV at worst."], "search": "The learned potential PET-MAD relaxed 73 starts, and then 32 changes to the lowest. Some were set aside, as it bonded to a spectator (1 start). Another learned potential relaxed the lowest again. DFT relaxed 4 of the proposed structures.", "reaction": "NO(g) → NO*", "its_energy_eV": {"covered": {"rev-vdW-DF2": -3.09, "r²SCAN+rVV10": -3.24, "optB88-vdW": -2.97, "RPBE": -1.78, "range": "1.46 eV, 53% of their mean size (0.27 eV without RPBE)", "signs": "agree"}, "clean": {"rev-vdW-DF2": -2.86, "r²SCAN+rVV10": -2.9, "optB88-vdW": -2.79, "RPBE": -2.18}}, "rise_from_the_clean_face_eV": {"rev-vdW-DF2": -0.22, "r²SCAN+rVV10": -0.34, "optB88-vdW": -0.17, "RPBE": 0.39, "range": "0.73 eV, 261% of their mean size (0.17 eV without RPBE)", "signs": "differ, but only by RPBE's"}, "in_rev-vdW-DF2": {"bonded": "N to 3 Ru", "bonded_on_the_clean_face": "N to 3 Ru", "bonds_to_the_slab_Å": {"N1–Ru(s)": [2.04, 2.04, 2.04]}, "own_bonds_Å": {"N1–O2": 1.26}, "bader_charge_e": -0.84, "bader_charges_e": {"N1": -0.29, "O2": -0.55}, "work_function_eV": {"the_layer_alone": 2.63, "with_it": 2.58}, "wavenumbers_cm-1": "169 228 358 429 525 1267", "to_the_nearest_spectators_Å": ["O2–C(l) 2.89", "O2–C(l) 2.91", "O2–H(l) 2.92"], "structure_Å": "N1 0.00 0.00 1.28; O2 0.00 0.06 2.54; Ru(s) -1.42 -0.82 0.08; Ru(s) 1.41 -0.84 0.07; Ru(s) -0.02 1.56 -0.03; C(l) 2.89 0.19 2.61; C(l) -2.90 0.31 2.62; H(l) -0.53 2.90 2.07"}, "notes": ["Some of the clean face's values are from a cell of another width."], "run_times": ["a search for a fragment's layers with the learned potential PET-MAD (220 atoms): 5,787 s on 16 vCPUs (AMD EPYC).", "anneals by molecular dynamics, and relaxations with a learned potential, and not DFT (175 atoms): 136 s on one shared H100.", "relaxations with a learned potential, and not DFT, 2 runs (175 to 177 atoms): 2 to 3 s each on one shared H100.", "rev-vdW-DF2 relaxation of a slab in our DFT code, 9 runs (175 to 177 atoms): 212 to 1,060 s each on 16 vCPUs (AMD EPYC, Intel Xeon).", "rev-vdW-DF2 single point on a slab in our DFT code, with a search for lower electronic states, 3 runs (175 to 177 atoms): 58 to 1,261 s each on 16 vCPUs (AMD EPYC).", "a search for a fragment's poses with the learned potential PET-MAD (102 atoms): 141 s on 16 vCPUs (Intel Xeon).", "a search for a fragment's poses among spectators with the learned potential PET-MAD (177 atoms): 901 s on 16 vCPUs (AMD EPYC).", "r²SCAN+rVV10 single point on a slab in our DFT code, with a search for lower electronic states, 2 runs (175 to 177 atoms): 311 to 795 s each on 16 vCPUs (AMD EPYC, Intel Xeon).", "optB88-vdW single point on a slab in our DFT code, with a search for lower electronic states, 2 runs (175 to 177 atoms): 117 to 277 s each on 16 vCPUs (AMD EPYC, Intel Xeon).", "RPBE single point on a slab in our DFT code, with a search for lower electronic states, 2 runs (175 to 177 atoms): 86 to 162 s each on 16 vCPUs (AMD EPYC, Intel Xeon).", "rev-vdW-DF2 force constants of an adsorbate by finite differences in our DFT code (177 atoms): 761 s on 16 vCPUs (AMD EPYC)."]}